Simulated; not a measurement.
{"formula": "CaMoO4", "space_group": "I4_1/a", "property": "an error bar on a formation energy", "method": {"name": "BEEF-vdW's ensemble, starting from the crystal as relaxed in r²SCAN", "program": "VASP 6.6.1", "settings": {"compare": "elements"}, "run_in": "BEEF-vdW", "as_run": ["Energies in BEEF-vdW, by VASP. Each spread is one standard deviation over its ensemble of functionals, with the structures and densities held.", "The crystal was relaxed again in BEEF-vdW, without spin, as its ground state had no moments, and its volume grew by 5.9%."], "by_quantity": ["formation energy: BEEF-vdW, with its ensemble's spread"], "in_general": "The crystal, its elements and competing phases are relaxed in BEEF-vdW, a trained functional with an ensemble of variants (Wellendorff et al., 2012). Of our 124 nonmagnetic compounds, 65% had a measured enthalpy within one spread. BEEF-vdW's formation enthalpies were 0.18 eV per atom too shallow for insulators, 0.12 for carbides, nitrides and borides, and about right for intermetallics. The spread misses errors that all variants share, as in NiO. VASP gives the energies, their parts, forces and stresses, and ASE makes the ensemble's members from the parts. Our own scripts step the structures to their minima, take differences between phases, and work out the members' spread and shares."}, "notes": ["Energies in BEEF-vdW, by VASP. Each spread is one standard deviation over its ensemble of functionals, with the structures and densities held.", "It wasn't set against any competing phase."], "values": {"formation_energy_in_BEEF-vdW_in_eV_per_atom": -2.597, "spread_of_the_formation_energy_over_BEEF-vdW's_ensemble_in_eV_per_atom": 0.249}, "structure": {"origin_choice": 2, "cell": {"a": 5.226, "c": 11.383}, "sites": [["Ca", "4a", 0, 0.25, 0.125], ["Mo", "4b", 0, 0.25, 0.625], ["O", "16f", 0.1506, 0.0075, 0.7097]], "relaxed_in": "r²SCAN", "starting_structure": "a measured one from the Crystallography Open Database"}, "notes_on_the_results": {"notes": ["The crystal was relaxed again in BEEF-vdW, without spin, as its ground state had no moments, and its volume grew by 5.9%.", "Formation energy: −2.597 eV per atom, with a spread of 0.249, from fcc Ca (space group Fm-3m), bcc Mo (space group Im-3m) and O₂ molecules."], "on_the_method": {"uncertainty_of_the_calculation": {"formation energy": "0.25 eV per atom"}}}, "run_times": {"this_calculation": ["VASP, BEEF-vdW single point, 2 runs (12 atoms): 38 s (32 k-points, light settings) and 91 s (128 k-points) on 16 vCPUs (AMD EPYC).", "The learned potential PET-OMat, finite-difference Hessian to precondition DFT's relaxation (12 atoms): 11 s on 4 vCPUs (Intel Xeon).", "VASP, BEEF-vdW relaxation (12 atoms, 32 k-points, 4 steps): 1.9 min on 16 vCPUs (Intel Xeon).", "VASP, BEEF-vdW single point with its error ensemble, 4 runs: from 14 s (1 atom, 19×19×19 k-mesh) to 4.4 min (2 atoms, 1 k-point, spin-polarised) on 16 vCPUs (AMD EPYC), summing to 6.5 min.", "Together these used 2.8 vCPU-hours."]}}